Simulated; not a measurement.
{"formula": "ZrCu2Ge2", "space_group": "I4/mmm", "property": "relaxed structure and formation energy", "method": {"name": "r²SCAN", "program": "dft", "known_error": "On alloys and other crystals with few anions or none in our tests, it missed measured formation enthalpies by 0.05 eV per atom and volumes by 1.5% on average. Its competing phases and elements may have used any of our builds. Put on one zero, their energies agreed within 0.13 meV per atom in nine of ten, but about one magnetic run in fifty ended in another state."}, "notes": ["A learned potential took the relaxation's first steps, and DFT finished it. No distortion of lower symmetry was looked for, except any that an order of spins or orbitals brings, so the crystal may be unstable against one.", "The hull is built from a list of measured and predicted phases of these elements, in the same method. Most of those were relaxed by a learned potential and then loosely by DFT, which in a few left the potential's cell as it was.", "In our tests the cohesive energies of 22 transition metals missed by 0.4 eV per atom on average, and a compound carries its elements' errors in proportion.", "The states at the Fermi level are averaged over about 0.1 eV.", "The formation energy is relative to ω-Zr (lower in r²SCAN than its usual form), fcc Cu and diamond Ge.", "Our list of phases has no other structure of this formula, so none was compared."], "values": {"formation_energy_eV_per_atom": -0.32, "energy_above_hull_meV_per_atom": 86, "cohesive_energy_eV_per_atom": 4.57, "band_gap_eV": 0.0, "states_at_fermi_level_per_eV_per_atom": 0.31, "unenhanced_sommerfeld_coefficient_mJ_per_K2_per_mol_of_atoms": 0.74, "density_g_per_cm3": 7.84, "volume_Å3_per_atom": 15.41, "magnetic_order": "none", "dimensions_of_bonding": 3, "is_polar": false, "nearest_neighbours_Å": {"Cu–Ge": 2.39, "Zr–Ge": 2.95}, "neighbours": {"Zr": "8 Ge at 2.95 Å and 8 Cu at 3.26 Å", "Cu": "4 Ge at 2.39 Å, 4 Cu at 2.70 Å and 4 Zr at 3.26 Å [distorted cuboctahedron]", "Ge": "4 Cu at 2.39 Å, 1 Ge at 2.40 Å and 4 Zr at 2.95 Å"}, "shortest_distances_of_other_pairs_Å": {"Zr–Zr": 3.81}, "lowest_mixture_of_other_formulas": [{"formula": "ZrCuGe2", "space_group": "P4/nmm", "share_of_atoms": 0.8, "formation_energy_eV_per_atom": -0.508, "structure_is_from": "the Materials Project"}, {"formula": "Cu", "share_of_atoms": 0.2}], "energy_above_that_mixture_meV_per_atom": 86}, "structure": {"cell": {"a": 3.812, "c": 10.6}, "sites": [["Zr", "2a", 0, 0, 0], ["Cu", "4d", 0, 0.5, 0.25], ["Ge", "4e", 0, 0, 0.3868]], "relaxed_in": "r²SCAN", "before_relaxation": {"source": "a calculated one from the Alexandria database", "space_group": "I4/mmm", "cell": {"a": 3.816, "c": 10.869}, "sites": [["Zr", "2a", 0, 0, 0], ["Cu", "4d", 0, 0.5, 0.25], ["Ge", "4e", 0, 0, 0.3881]]}}, "notes_on_the_results": {"notes": ["No lower state came from starting with parallel or opposed spins."]}, "run_times": {"relaxation_and_ground_state": ["The learned potential PET-MAD, first guess at the structure, which DFT may not use (5 atoms): 12 s on 4 vCPUs (Intel Xeon).", "r²SCAN single point, 10 runs: from 5 s (5 atoms, 400 k-points, light settings) to 14 s (10 atoms, 200 k-points, spin-polarised, light settings) on 4 vCPUs, summing to 88 s.", "r²SCAN single point (10 atoms, 288 k-points, spin-polarised, light settings): 8 s on 16 vCPUs (AMD EPYC).", "r²SCAN relaxation, 2 runs (5 atoms): 8 s (512 k-points, 6 steps) and 11 s (1,125 k-points, 4 steps) on 4 vCPUs (AMD EPYC).", "r²SCAN single point with band energies (5 atoms, 576 k-points, bands at 284 k-points): 20 s on 4 vCPUs (Intel Xeon).", "Together these used 11 vCPU-minutes."]}}